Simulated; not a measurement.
{"film": "amorphous In–Ga oxide (In:Ga = 1:1)", "atoms_in_a_cell": {"In": 36, "Ga": 36, "O": 108}, "method": "Plane-wave PAW calculations in our DFT code, on periodic amorphous cells of about 72 metal atoms, which a learned potential quenched and r²SCAN relaxed. The other methods are single points there, and the nuclei are at rest. DD-PBE0 has 1/ε∞ of exact exchange, and HISS is a double range-separated hybrid. DD-RSH-CAM has Thomas and Fermi's range here, counting the d shells, which isn't fitted to ε(q) as the published method's is. In the gaps that share is 0.275 and that range 1.28 Å⁻¹, while for ε∞ DD-PBE0's share is 1.11 over r²SCAN's ε∞ of the cell. The structures are from the one k-point (¼, ¼, ¼), and the levels and masses from a 2×2×2 mesh that includes Γ. Permittivities are by perturbation theory, with the field on a shifted 2×2×2 mesh. The middle of the smooth cutoff is at 540 eV, or 510 in the hybrids and 570 in TASK, and the ageing's trials were at 330.", "film's_making": "The film is modelled by 8 cubic, periodic and stoichiometric cells of 180 atoms, with no surface and no hydrogen of their own. A learned potential cooled each from a melt, at 10 K/ps from 1,900 to 700 K, at no pressure. r²SCAN relaxed the cells to zero pressure, though a cube keeps a shear stress of about 1 GPa, and aged them: it put a vacancy (neutral, and +2) or a proton at each O, or a hydride beside each metal atom, relaxed, undid that and relaxed again, and kept any form that was over 0.04 eV lower with no O–O or metal–metal bond. A wider search can still find lower ones. A sputtered or ALD film isn't made so, and its structure may differ.", "definitions": "The gap is from the highest filled level to the lowest empty one. The former is a localised tail state, so it isn't a Tauc gap. An edge's zero is the electrostatic potential within 0.5 Å of the O nuclei, less the free atom's, as a mean. It depends on the PAW datasets, so only changes between films in one method mean anything. Those aren't band offsets, since the zero moves with O's neighbours, as a core level does. The mass is the mean of three at the conduction band's minimum, with no carriers. The ions' part is harmonic and at fixed strain, and one soft mode can raise it greatly, so a film's is its cells' median. A metal atom is bonded to each O within 2.65 Å for In, 2.4 for Ga and 2.5 for Zn. The number of atoms that a state is spread over is the inverse of the sum of their shares' squares. Bragg strength is the mean of the three largest |⟨exp(ik·r)⟩|², and crystal-like atoms are counted by Steinhardt's q₆, each for the more ordered of the cations and the anions. A cell that passed 0.35 or 25% was dropped.", "known_errors": "In one cell of InGaZnO₄, Γ alone gave gaps within 0.05 eV (1.1%) of this mesh's in r²SCAN, TASK, HSE06, PBE0, DD-RSH-CAM and G₀W₀, and finer meshes raised r²SCAN's ε∞ by 0.4%. G₀W₀'s gap there, at Γ, was 21% wider from HSE06 than from r²SCAN. Before any ageing, eight cells of InGaZnO₄ that were three times as large had mean gaps at Γ 11 ± 4% narrower in r²SCAN and 7 ± 2% in HSE06 than eight of this size (with standard errors). So the gap isn't converged in size, probably since a larger cell holds a deeper tail state. In r²SCAN those cells were 1.3 ± 0.8% denser, and their mean bonds 0.1 to 0.2% longer. For ten cells drawn at random across the films, r²SCAN in VASP (at 600 eV, with its own PAW datasets) gave gaps at Γ 1.2 to 2.7% narrower than our DFT code's, and pressures of 0.8 to 1.1 GPa, which our DFT code's stiffnesses turn into 0.8 to 1.2% more volume. With harder datasets, at 750 eV and Γ alone, one of them had −0.6 GPa.", "lab_check": "Against measured films, r²SCAN's densities of InGaZnO₄, In₂O₃ and Ga₂O₃ were 2.3% off and the peaks of six bond lengths 0.9% (root mean squares), within our bars of 5 and 2%. Ten measured gaps, of eight compositions from In:Ga:Zn 1:0:1 to Ga₂O₃, were compared with the nearest of ours. On average HSE06's were 21% too narrow, which misses our bar of 15%, r²SCAN's 56%, TASK's 25% and those of G₀W₀ on r²SCAN 6%, while HISS's were 8% too wide, DD-PBE0's 9% and DD-RSH-CAM's 34%. A measured gap is an extrapolated onset, which leaves out the tail states that set these. HSE06's changes with composition were off by 18% of the measured changes (0.14 eV), within our bar of 50%. With no bar set, for InGaZnO₄ and Ga₂O₃ the root of DD-PBE0's ε∞ was 3 to 5% under the refractive index at 620 to 980 nm, and that ε∞ with the ions' part was 1 and 10% over the static permittivity. The masses and edges weren't checked.", "cell": 5, "structure_in_r²SCAN": {"cube's_side_Å": 13.2056, "positions_Å": ["In 9.024 5.149 3.936", "In 11.453 2.119 11.651", "In 12.092 4.191 3.728", "In 6.119 9.540 11.880", "In 11.344 1.495 1.626", "In 3.007 9.311 10.605", "In 9.819 11.235 2.349", "In 3.638 11.850 2.682", "In 13.049 13.085 7.670", "In 1.701 8.902 7.601", "In 11.233 0.017 4.460", "In 6.875 5.668 6.705", "In 9.851 9.738 11.238", "In 7.770 6.930 12.617", "In 4.887 7.938 2.054", "In 6.996 11.282 8.915", "In 2.327 5.811 3.374", "In 5.485 7.962 8.669", "In 6.523 4.635 10.025", "In 1.803 0.986 10.417", "In 1.009 3.268 0.625", "In 10.569 5.189 7.098", "In 8.105 2.545 2.558", "In 3.535 11.965 8.273", "In 3.978 8.040 5.593", "In 6.051 1.423 9.863", "In 8.197 2.356 12.478", "In 0.165 6.486 5.718", "In 10.513 4.637 0.495", "In 4.558 12.522 11.533", "In 0.464 6.178 8.994", "In 11.433 8.613 8.385", "In 9.775 1.789 8.854", "In 13.082 3.174 9.147", "In 0.707 3.197 6.081", "In 6.569 12.756 1.021", "Ga 3.455 2.288 8.088", "Ga 12.981 8.650 3.429", "Ga 8.919 12.698 11.504", "Ga 11.997 10.490 5.653", "Ga 1.565 11.027 5.458", "Ga 2.399 4.431 10.567", "Ga 10.217 2.446 5.602", "Ga 3.991 1.869 2.013", "Ga 5.828 11.149 5.670", "Ga 8.048 0.142 6.469", "Ga 2.454 9.340 1.040", "Ga 8.752 7.036 9.200", "Ga 1.651 11.742 12.792", "Ga 10.149 7.815 5.324", "Ga 2.720 0.425 5.451", "Ga 7.502 9.460 1.649", "Ga 7.074 8.371 4.745", "Ga 1.827 6.444 0.164", "Ga 10.092 4.862 10.631", "Ga 5.916 0.702 4.212", "Ga 4.147 3.183 5.314", "Ga 5.827 4.554 0.832", "Ga 0.909 1.429 3.155", "Ga 12.120 7.215 11.666", "Ga 0.089 10.951 10.116", "Ga 3.234 5.632 7.385", "Ga 12.531 8.824 0.622", "Ga 0.217 11.495 2.426", "Ga 10.254 11.600 8.598", "Ga 9.998 7.495 2.078", "Ga 6.650 2.718 7.153", "Ga 4.027 2.817 12.234", "Ga 9.079 10.751 5.880", "Ga 5.670 5.270 3.788", "Ga 4.504 6.315 11.523", "Ga 11.716 11.958 12.954", "O 4.976 1.356 11.737", "O 2.943 3.867 6.767", "O 2.260 12.318 4.180", "O 0.288 7.380 12.930", "O 7.276 2.855 10.691", "O 2.975 7.580 1.032", "O 10.429 7.359 7.047", "O 10.165 0.095 2.659", "O 8.805 5.334 5.953", "O 5.246 2.652 8.432", "O 7.378 7.259 8.028", "O 9.627 3.094 3.994", "O 6.766 1.287 5.741", "O 6.362 9.540 9.758", "O 7.347 4.208 8.129", "O 9.660 1.078 10.916", "O 8.935 11.455 10.084", "O 12.921 2.701 2.438", "O 12.519 12.389 5.801", "O 12.418 7.501 9.940", "O 1.631 1.765 4.783", "O 9.321 7.200 3.773", "O 5.991 5.701 12.560", "O 9.677 0.686 5.734", "O 11.496 5.629 5.198", "O 11.024 5.830 11.951", "O 3.817 11.167 10.142", "O 4.400 3.255 0.822", "O 7.005 0.820 2.732", "O 3.537 0.649 9.145", "O 8.135 8.904 12.027", "O 6.487 6.617 4.826", "O 9.664 8.572 9.544", "O 5.646 11.339 12.842", "O 11.755 8.707 4.917", "O 9.320 9.219 1.807", "O 12.019 2.413 5.041", "O 9.666 3.705 12.009", "O 9.655 2.579 1.134", "O 0.444 1.840 7.595", "O 11.024 3.278 9.842", "O 7.132 3.306 0.770", "O 13.059 1.564 10.490", "O 2.139 12.426 6.761", "O 6.382 12.682 10.278", "O 4.817 6.581 7.040", "O 4.498 1.879 3.807", "O 3.942 4.554 4.054", "O 0.908 12.394 9.316", "O 10.024 11.508 12.467", "O 7.831 1.316 8.050", "O 3.827 7.263 3.729", "O 7.852 0.313 12.778", "O 2.411 10.076 12.557", "O 10.219 3.104 7.264", "O 11.856 11.055 1.397", "O 10.787 5.189 2.472", "O 12.904 0.047 2.945", "O 0.345 10.300 6.738", "O 4.554 0.133 1.531", "O 2.171 2.931 12.098", "O 3.826 9.907 2.114", "O 0.846 4.670 4.566", "O 2.255 6.859 6.365", "O 12.970 4.707 7.502", "O 8.630 9.004 5.507", "O 7.569 11.780 5.310", "O 9.120 6.390 0.869", "O 10.385 11.152 4.499", "O 5.801 3.860 5.885", "O 12.212 3.317 0.008", "O 2.149 1.856 1.848", "O 11.857 0.546 13.084", "O 3.551 8.762 8.591", "O 0.709 9.416 1.706", "O 11.551 10.538 9.618", "O 6.375 8.434 0.566", "O 0.001 7.643 7.492", "O 5.435 5.857 2.035", "O 0.488 4.709 10.479", "O 11.418 8.837 12.376", "O 8.594 11.776 7.547", "O 4.470 8.225 11.604", "O 11.023 0.056 8.437", "O 5.360 6.306 9.895", "O 5.017 12.259 4.393", "O 10.665 10.375 7.072", "O 2.232 2.899 9.372", "O 6.533 8.902 3.106", "O 0.862 7.300 3.909", "O 5.460 11.681 7.417", "O 7.206 4.287 3.358", "O 2.531 5.758 9.066", "O 2.840 9.763 5.935", "O 2.547 13.082 12.010", "O 1.577 5.134 1.451", "O 0.211 10.479 4.015", "O 1.162 9.537 9.664", "O 2.705 5.936 11.852", "O 3.851 1.535 6.352", "O 5.747 9.289 5.751", "O 11.766 8.033 2.101", "O 10.091 5.734 9.035", "O 7.771 11.273 1.781", "O 4.361 4.144 10.991", "O 1.720 11.897 1.427", "O 13.192 11.394 11.975", "O 8.230 5.968 10.747"], "greatest_shear_stress_from_being_held_cubic_GPa": 1.5}, "network_in_r²SCAN": {"percent_of_atoms_by_their_number_of_bonds": {"In": {"4": 3, "5": 56, "6": 42}, "Ga": {"4": 64, "5": 31, "6": 6}, "O": {"3": 74, "4": 25, "5": 1}}, "bonds'_quartiles_Å": {"In–O": [2.093, 2.141, 2.211], "Ga–O": [1.847, 1.875, 1.933]}, "percent_of_linked_polyhedra_that_share": {"a corner": 81, "an edge": 19, "a face": 0}, "radius_of_a_cell's_widest_void_to_the_nuclei_Å": 2.3, "Bragg_strength": 0.15, "percent_of_crystal-like_atoms": 0, "mean_Bader_charges_e": {"In": 1.95, "Ga": 1.96, "O": -1.3}}, "edge_states_in_HSE06": {"highest_filled": {"atoms_that_it_is_spread_over": 5, "percent_on": {"In": 5, "Ga": 1, "O": 94}}, "lowest_empty": {"atoms_that_it_is_spread_over": 156, "percent_on": {"In": 31, "Ga": 17, "O": 53}}}, "warnings_on_these_values": ["permittivities: soft_polar_mode"], "values": {"gap, in eV": {"r²SCAN": 1.53, "TASK": 2.53, "HSE06": 2.55, "HISS": 3.5, "DD-PBE0": 3.49, "DD-RSH-CAM": 4.19, "G₀W₀ on r²SCAN": 2.93}, "valence edge against a reference at the O atoms, in eV": {"r²SCAN": -10.32, "TASK": -10.84, "HSE06": -11.05, "HISS": -12.08, "DD-PBE0": -11.64, "DD-RSH-CAM": -12.36}, "conduction edge against a reference at the O atoms, in eV": {"r²SCAN": -8.79, "TASK": -8.31, "HSE06": -8.5, "HISS": -8.58, "DD-PBE0": -8.15, "DD-RSH-CAM": -8.17}, "electron's effective mass, in m₀": {"r²SCAN": 0.233, "TASK": 0.286, "HSE06": 0.254}, "optical permittivity ε∞": {"r²SCAN": 4.01, "DD-PBE0": 3.65}, "ions' part of the static permittivity": {"r²SCAN": 10.3}, "density, in g/cm³": {"r²SCAN": 6.04}, "mean In–O bond, in Å": {"r²SCAN": 2.171}, "mean Ga–O bond, in Å": {"r²SCAN": 1.901}, "mean number of bonds of In": {"r²SCAN": 5.39}, "mean number of bonds of Ga": {"r²SCAN": 4.42}, "mean number of bonds of O": {"r²SCAN": 3.27}}, "ageing_in_r²SCAN": {"trials": 396, "of_which_lowered_the_cell": 0, "lower_forms_taken": 0, "each_cell's_fall_in_energy_eV": [0.0], "like_trials_afterwards_at_random_sites": 24, "falls_of_over_0.04_eV_in_those": []}, "note_on_the_runs": "A run of the ageing, or of its test, holds dozens to hundreds of relaxations, of which only the longest gives the steps and atoms below. A figure in a warning there is one run's.", "run_times": ["anneals by molecular dynamics, and relaxations with a learned potential, and not DFT, 7 runs (180 atoms): 117 to 1,114 s each on one shared H100.", "r²SCAN relaxation of the atoms and the volume, in our DFT code (180 atoms): 9 s on one H200.", "r²SCAN relaxations that age the cell, in our DFT code, 2 runs (179 to 181 atoms): 167 to 1,216 s each on one H200.", "permittivities by perturbation theory, in r²SCAN and then DD-PBE0, in our DFT code (180 atoms): 208 s on one H200.", "single points in r²SCAN, TASK, HSE06, HISS, DD-PBE0, DD-RSH-CAM, with the search for lower states, in our DFT code (180 atoms): 216 s on one H200.", "G₀W₀ on r²SCAN, in our DFT code (180 atoms): 47 s on one H200.", "effective masses by perturbation theory, in r²SCAN, TASK and HSE06, in our DFT code (180 atoms): 27 s on one H200.", "r²SCAN relaxations that test the cell's ageing, in our DFT code (179 atoms): 91 s on one H200."]}